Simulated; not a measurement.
{"material": "amorphous Sr₀.₉Y₀.₁O₁.₀₅ on 4H-SiC", "family": "amorphous insulators on GaN and silicon carbide", "design": {"channel": "4H-SiC", "host": "Sr", "guest": "Y", "share": 0.1, "nitrogen": 0}, "what": "one cell of amorphous Sr₀.₉Y₀.₁O₁.₀₅", "formula": "Sr41Y4O47", "method": "Quenched from the melt with the learned potential PET-MAD, which also gave the vibrations, and relaxed with its cell in r²SCAN (our DFT code). The gap with vibrations is from one snapshot, so its difference from the gap at rest is noisy. A gap is at Γ. It passes over one filled level for every 20 anions, and up to as many empty ones that are spread over fewer than ten atoms. The optical permittivity is from r²SCAN in VASP.", "check_against_measurements": {"summary": "Barriers for holes were compared with 18 photoemission values from three groups, mostly of simple oxides on GaN. A change of insulator within one group's values was 0.63 eV off, against 1.03 eV for predicting no change, but among the metal oxides alone it was hardly better than predicting no change. Barriers for electrons failed the same check (1.6 eV off, no better than no change), and oxynitrides, the interface's own dipole and the other properties are unchecked.", "properties": {"barrier for holes": {"bar": "missed, with an error in a change of 0.63 eV, where 0.5 was allowed and predicting no change gives 1.03", "least_change_taken_as_resolved": "0.65 eV"}}, "failed": {"barrier for electrons": "an error in a change of 1.63 eV, against a bar of 0.50 and 1.60 for predicting no change"}}, "known_limit": "Against 12 measured cases on GaN and SiC, ten of this method's conduction edges were within about 0.8 eV, as often high as low. MgO's was about 3 eV too low, and that of an oxide of Al and Ti 1.5 eV too high. So a change in the barrier for electrons between insulators was no better than predicting none.", "caveats": ["By our own rule, a cell is partly crystallised if its cations' strongest Bragg peak is over half a perfect crystal's. Glassy ones have 0.15 to 0.4 of it, and some lie between.", "The hybrid's gaps of these glasses can miss those of real films by about 2 eV either way. Silica's is 9.9 eV against a measured 8.9 (Afanas'ev and Stesmans, 2000), and MgO's barriers on GaN are 2.3 eV for holes and 0.1 for electrons, against a measured 1.2 and 2.8 (Supardan and colleagues, 2019)."], "quench_ps": 13.8, "partly_crystallised": false, "gap_ev": {"r2scan": 2.122, "hse06": 3.018, "dielectric_dependent_pbe0": 4.193, "dielectric_dependent_pbe0_with_vibrations": 3.744}, "cations": {"Sr": {"anions_around": 5.024, "median_bond_angstrom": 2.497}, "Y": {"anions_around": 5.25, "median_bond_angstrom": 2.263}}, "largest_force_left_ev_angstrom": 0.021, "structure_from_learned_potential": {"lattice_angstrom": [[12.41, 0.0, 0.0], [0.0, 12.41, 0.0], [0.0, 0.0, 12.41]], "sites_fractional": [["Sr", 0.4569, 0.0442, 0.5089], ["O", 0.34, 0.9803, 0.1016], ["O", 0.3368, 0.6803, 0.6843], ["Sr", 0.7798, 0.021, 0.0664], ["Sr", 0.3139, 0.0772, 0.9336], ["O", 0.9038, 0.1447, 0.3346], ["Sr", 0.7408, 0.5635, 0.6846], ["O", 0.9086, 0.6292, 0.6214], ["Sr", 0.5776, 0.3115, 0.686], ["O", 0.4401, 0.2116, 0.8078], ["Sr", 0.5511, 0.8093, 0.3766], ["Sr", 0.4637, 0.8471, 0.6834], ["Sr", 0.9397, 0.5297, 0.9326], ["O", 0.9566, 0.1085, 0.6194], ["Sr", 0.2158, 0.7894, 0.8215], ["Sr", 0.7524, 0.0441, 0.6517], ["O", 0.7157, 0.337, 0.3104], ["Sr", 0.721, 0.809, 0.5714], ["Sr", 0.6968, 0.8111, 0.853], ["O", 0.8746, 0.8288, 0.4444], ["O", 0.6076, 0.7092, 0.7103], ["Sr", 0.8852, 0.2792, 0.6783], ["O", 0.807, 0.4315, 0.0345], ["O", 0.2421, 0.4261, 0.7041], ["Y", 0.9614, 0.7417, 0.7593], ["O", 0.6771, 0.65, 0.4537], ["O", 0.1715, 0.572, 0.4923], ["Sr", 0.4321, 0.8377, 0.0065], ["Sr", 0.877, 0.6402, 0.4315], ["Sr", 0.6918, 0.1171, 0.3585], ["Sr", 0.4725, 0.6254, 0.8176], ["Sr", 0.8857, 0.3772, 0.1911], ["O", 0.8189, 0.6469, 0.849], ["O", 0.2935, 0.1652, 0.5297], ["Sr", 0.4236, 0.6082, 0.1141], ["O", 0.1024, 0.8174, 0.6577], ["O", 0.0647, 0.3212, 0.1318], ["Sr", 0.8677, 0.3228, 0.4305], ["Sr", 0.3424, 0.5096, 0.5749], ["Sr", 0.0625, 0.4987, 0.6549], ["O", 0.724, 0.1979, 0.7664], ["O", 0.5122, 0.4464, 0.0656], ["O", 0.3679, 0.9153, 0.8386], ["Sr", 0.2339, 0.5256, 0.8677], ["O", 0.4899, 0.7617, 0.2091], ["O", 0.2671, 0.3641, 0.9643], ["O", 0.5743, 0.6919, 0.9817], ["O", 0.2817, 0.3985, 0.3281], ["O", 0.2055, 0.1637, 0.298], ["Sr", 0.0047, 0.0296, 0.8248], ["Sr", 0.6676, 0.7927, 0.1283], ["Sr", 0.2333, 0.753, 0.5379], ["O", 0.0512, 0.3438, 0.5092], ["O", 0.6688, 0.1783, 0.0452], ["O", 0.3931, 0.8692, 0.4826], ["O", 0.6847, 0.9717, 0.2379], ["O", 0.0752, 0.6161, 0.8232], ["Sr", 0.2698, 0.2381, 0.7101], ["Sr", 0.259, 0.3015, 0.1578], ["Sr", 0.8813, 0.9307, 0.2916], ["Sr", 0.6607, 0.5249, 0.9626], ["Sr", 0.2553, 0.9788, 0.2659], ["O", 0.0395, 0.8537, 0.8912], ["O", 0.8561, 0.8395, 0.1173], ["O", 0.9375, 0.1291, 0.9895], ["O", 0.6147, 0.9525, 0.7381], ["Y", 0.4369, 0.3355, 0.9408], ["O", 0.745, 0.3869, 0.5771], ["O", 0.1611, 0.1382, 0.8378], ["O", 0.0732, 0.9439, 0.2219], ["O", 0.3247, 0.6709, 0.9592], ["Sr", 0.5799, 0.0835, 0.8708], ["Sr", 0.6265, 0.4569, 0.435], ["Sr", 0.8021, 0.2626, 0.9359], ["Sr", 0.0996, 0.1629, 0.4727], ["O", 0.953, 0.4813, 0.3386], ["O", 0.4687, 0.3651, 0.5151], ["O", 0.6426, 0.9863, 0.4949], ["O", 0.8558, 0.8817, 0.7074], ["O", 0.488, 0.1528, 0.337], ["O", 0.614, 0.9354, 0.0005], ["Sr", 0.983, 0.924, 0.5631], ["Sr", 0.0816, 0.279, 0.939], ["O", 0.5484, 0.4452, 0.8192], ["Sr", 0.0327, 0.1359, 0.1874], ["Sr", 0.5135, 0.0549, 0.1507], ["Sr", 0.0341, 0.8249, 0.0755], ["Sr", 0.5896, 0.304, 0.1642], ["Y", 0.1201, 0.4497, 0.3855], ["Y", 0.3652, 0.2634, 0.4061], ["O", 0.9583, 0.3761, 0.8197], ["O", 0.4271, 0.2141, 0.0657]]}, "structure_after_r2scan": {"lattice_angstrom": [[12.444, -0.394, 0.064], [-0.394, 12.619, -0.941], [0.064, -0.941, 12.193]], "sites_fractional": [["Sr", 0.3865, 0.0401, 0.6239], ["O", 0.335, 0.0039, 0.0707], ["O", 0.3466, 0.6664, 0.6703], ["Sr", 0.7832, 0.0776, 0.1203], ["Sr", 0.3121, 0.088, 0.9139], ["O", 0.915, 0.1641, 0.2785], ["Sr", 0.7476, 0.5359, 0.6772], ["O", 0.9212, 0.6123, 0.633], ["Sr", 0.5778, 0.2739, 0.6688], ["O", 0.4267, 0.1964, 0.7878], ["Sr", 0.5035, 0.9331, 0.3771], ["Sr", 0.482, 0.8124, 0.6679], ["Sr", 0.9373, 0.5261, 0.9289], ["O", 0.9229, 0.0827, 0.5404], ["Sr", 0.2262, 0.7874, 0.8253], ["Sr", 0.7316, 0.0282, 0.6094], ["O", 0.6973, 0.313, 0.2939], ["Sr", 0.7454, 0.7669, 0.595], ["Sr", 0.7087, 0.8097, 0.8669], ["O", 0.8726, 0.823, 0.4551], ["O", 0.619, 0.6795, 0.7206], ["Sr", 0.8909, 0.2566, 0.6525], ["O", 0.7992, 0.4321, 0.0387], ["O", 0.2457, 0.4323, 0.6981], ["Y", 0.9726, 0.7329, 0.775], ["O", 0.7279, 0.5905, 0.4906], ["O", 0.1609, 0.5524, 0.4782], ["Sr", 0.437, 0.8556, 0.9916], ["Sr", 0.9108, 0.6236, 0.4394], ["Sr", 0.622, 0.1694, 0.3978], ["Sr", 0.4726, 0.6016, 0.8041], ["Sr", 0.9031, 0.3449, 0.1681], ["O", 0.8263, 0.6455, 0.8648], ["O", 0.2597, 0.149, 0.5355], ["Sr", 0.4335, 0.6463, 0.107], ["O", 0.1092, 0.7999, 0.6679], ["O", 0.1003, 0.3339, 0.1595], ["Sr", 0.8616, 0.314, 0.4092], ["Sr", 0.3385, 0.4883, 0.548], ["Sr", 0.0721, 0.4945, 0.6431], ["O", 0.7332, 0.1771, 0.7466], ["O", 0.5076, 0.4737, 0.0623], ["O", 0.39, 0.9307, 0.811], ["Sr", 0.2267, 0.5231, 0.8781], ["O", 0.4583, 0.8327, 0.1987], ["O", 0.2727, 0.358, 0.9417], ["O", 0.5792, 0.7066, 0.9923], ["O", 0.3, 0.3873, 0.3579], ["O", 0.2164, 0.1745, 0.2865], ["Sr", 0.9906, 0.0099, 0.8642], ["Sr", 0.6561, 0.844, 0.1449], ["Sr", 0.2374, 0.7336, 0.5359], ["O", 0.0419, 0.3273, 0.4971], ["O", 0.6746, 0.1868, 0.0246], ["O", 0.3857, 0.8656, 0.5127], ["O", 0.6784, 0.0039, 0.2951], ["O", 0.0796, 0.6169, 0.8373], ["Sr", 0.2451, 0.252, 0.7191], ["Sr", 0.2934, 0.3163, 0.163], ["Sr", 0.8735, 0.9677, 0.3324], ["Sr", 0.6683, 0.5446, 0.9627], ["Sr", 0.2733, 0.9875, 0.2457], ["O", 0.0579, 0.859, 0.9211], ["O", 0.8452, 0.8971, 0.126], ["O", 0.9368, 0.1596, 0.0086], ["O", 0.6453, 0.916, 0.7211], ["Y", 0.444, 0.3418, 0.9264], ["O", 0.7391, 0.3432, 0.5649], ["O", 0.1442, 0.128, 0.8337], ["O", 0.0739, 0.961, 0.2536], ["O", 0.336, 0.6778, 0.9467], ["Sr", 0.5905, 0.066, 0.8558], ["Sr", 0.6228, 0.4365, 0.4366], ["Sr", 0.8077, 0.259, 0.915], ["Sr", 0.0832, 0.1415, 0.4373], ["O", 0.9547, 0.4578, 0.33], ["O", 0.4756, 0.3345, 0.5114], ["O", 0.5624, 0.0813, 0.5502], ["O", 0.8807, 0.8698, 0.7354], ["O", 0.4435, 0.1067, 0.3229], ["O", 0.6149, 0.9548, 0.0076], ["Sr", 0.9946, 0.9145, 0.585], ["Sr", 0.0858, 0.2816, 0.9474], ["O", 0.5613, 0.4318, 0.818], ["Sr", 0.0619, 0.1276, 0.1644], ["Sr", 0.5092, 0.092, 0.1313], ["Sr", 0.0102, 0.8316, 0.0993], ["Sr", 0.6239, 0.3469, 0.1266], ["Y", 0.118, 0.4107, 0.3628], ["Y", 0.3474, 0.2309, 0.4129], ["O", 0.9697, 0.3587, 0.8203], ["O", 0.4416, 0.2363, 0.0518]]}, "run_times": ["r²SCAN and HSE06 on the channel's crystal in our DFT code (8 atoms): 8 s on 16 vCPUs (Intel Xeon).", "melt, quench and vibrations of the glass with PET-MAD, 6 runs (92 atoms): 932 to 1,535 s each on 4 vCPUs (AMD EPYC, Intel Xeon).", "r²SCAN relaxation of the glass in our DFT code, 6 runs (92 atoms): 457 to 1,590 s each on 16 vCPUs (Intel Xeon).", "levels of the glass in our DFT code, once with HSE06 and twice with dielectric-dependent PBE0, 6 runs (92 atoms): 335 to 701 s each on 16 vCPUs (Intel Xeon).", "melt and quench of the insulator on the channel with PET-MAD, 10 runs (272 atoms): 729 to 3,270 s each on 16 vCPUs (AMD EPYC, Intel Xeon).", "r²SCAN relaxation of the stack in our DFT code, 10 runs (368 atoms): 318 to 1,386 s each on 16 vCPUs (Intel Xeon)."]}